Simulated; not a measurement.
{"formula": "IrSb2", "space_group": "P2_1/c", "property": "point defect", "of": {"defect": "Te on Sb's site", "site": ["Sb", "4e", 0.1555, 0.6372, 0.3225]}, "method": {"name": "r²SCAN supercell at one k-point, searched from several starting structures in PBEsol, corrected for its size, and set against HSE06's band edges", "program": "VASP 6.6.1, with our DFT code for the band edges and the permittivity, and pydefect 0.10.1 for the correction", "known_error": "Twenty donors' levels were 0.15 eV from measured ones on average, but the seven deeper than 0.1 eV were 0.4 off and the worst 1.4; formation energies were 0.5 eV off for Schottky and Frenkel pairs, nearly all in halides, and a like calculation of neutral oxygen vacancies was 0.8 eV off."}, "notes": ["Charges from +1 to −1 were calculated, in a supercell of 48 atoms whose images lie 9.8 Å apart. There, at one mean-value k-point, away from Γ, VASP relaxed twelve defect structures with PBEsol, and then, with r²SCAN, the best at each charge that the defect held. A relaxation stops, often at its first step in the second functional, once it is predicted to gain under 4 meV more in the first or 8 meV in the second, and that gain is counted. One that runs out of steps may have up to 50 meV left. The size correction (after Kumagai and Oba) uses a static permittivity of 29 to 31 by axis. Of two sites it is on the one that is lowest at a charge of +1, by 0.02 eV in PBEsol. Its other charges were started only there, and on another site its levels may differ.", "Only the nearest neighbours are listed, so longer bonds may be left out."], "caution": "The crystal's structure or ground state is in some doubt; see the notes after the results.", "structure": {"cell": {"a": 6.647, "b": 6.594, "c": 6.746, "beta": 114.76}, "sites": [["Ir", "4e", 0.2287, 0.0007, 0.21], ["Sb", "4e", 0.1555, 0.6372, 0.3225], ["Sb", "4e", 0.3505, 0.1338, 0.6223]], "relaxed_in": "r²SCAN", "starting_structure": "a calculated one from the Materials Project"}, "values": {"host_band_gap_eV": 0.76, "stable_charges": [1, -1], "further_charges_may_be_stable": true, "transition_levels": [{"charges": "+1/-1", "above_valence_band_eV": 0.55, "below_conduction_band_eV": 0.21}], "formation_energy_with_fermi_level_at_valence_band_top_eV": {"+1": -0.02, "0": 0.62, "-1": 1.09}, "formation_energy_with_fermi_level_in_mid_gap_eV": 0.36, "growth_for_these_energies": {"favours_the_defect": "most", "chemical_potentials_from_elements_at_0_K_eV": {"Te": -0.44, "Sb": -0.31}, "in_equilibrium_with": ["solid IrSbTe from the Materials Project"]}, "capture_of_a_carrier": {"charge_before": -1, "captures": "hole", "zero_phonon_line_eV": 0.47, "relaxation_energy_eV": 0.18, "mean_phonon_energy_meV": 14, "huang_rhys_factor": 13.4, "classical_barrier_to_nonradiative_capture_eV": 0.11, "emission_peak_if_radiative_eV": 0.29, "emission_width_at_300_K_eV": 0.23}}, "ground_state": {"method": "r²SCAN", "program": "our DFT code", "energy_above_hull_meV_per_atom": 0, "magnetic_order": "none"}, "notes_on_the_results": {"notes": ["Aligned by the mean electrostatic potential, HSE06's valence-band top lies 0.16 eV below r²SCAN's, and its conduction-band bottom 0.04 eV above r²SCAN's, whose gap is 0.55 eV with the supercell's settings. These values leave out spin–orbit coupling, which widens the ground state's gap by 0.04 eV. Unless it is said below, a deep level stays put while those edges move, so its depth changes by that edge's shift.", "The level (+1/−1) takes more than one electron at once, but there the charge 0 lies 0.09 eV higher, so near that a negative U isn't shown.", "At a charge of +1, it has 3 Ir at 2.60 to 2.63 Å and 1 Sb at 2.92 Å, where Sb had 3 Ir at 2.62 Å and 1 Sb at 2.86 Å. At a charge of −1, it has 3 Ir at 2.67 Å and 1 Sb at 2.92 Å, where Sb had 3 Ir at 2.62 Å and 1 Sb at 2.86 Å.", "At a charge of −1 the defect can capture a hole from the valence-band top, which frees 0.47 eV. The atoms then move, by 3.8 amu^½ Å in mass-weighted distance, and give 0.18 eV to phonons, so the emission peaks at 0.29 eV. By the forces that set off that motion, the phonons' mean energy is 14 meV, and so the Huang–Rhys factor is 13. That makes the band 0.12 eV wide at half its height in the cold, and 0.23 eV at 300 K. The two states' parabolas cross 0.11 eV up, which is the classical barrier to capture without light. Any error in HSE06's gap passes into these energies. This capture is at the level (0/−1), 0.47 eV above the valence-band top and 0.29 eV below the conduction-band bottom. That isn't among the levels above, since the state at a charge of 0 misses being stable by 0.09 eV where it comes nearest. In that state, with one unpaired electron and 45% of the atoms' spin on two Ir, one Sb and one Te, it has 3 Ir at 2.64 Å and 1 Sb at 2.91 Å, where Sb had 3 Ir at 2.62 Å and 1 Sb at 2.86 Å. Stiff modes rule the phonons' mean energy, so the Huang–Rhys factor is a lower bound. In our tests in GaN, this method's emission peaks were 0.15 to 0.9 eV too low.", "With the Fermi level less than 0.02 eV above the valence-band top its energy is below zero, so it would form until it had pushed the Fermi level back.", "The remaining notes are on the crystal's structure and ground state.", "An estimate puts this formula's other structure higher. It rests on a stored DFT result in ABINIT's r²SCAN, shifted by a fit to the scale of our DFT code's r²SCAN. Only the shift depends on a structure that a learned potential relaxed.", "Without spin–orbit coupling, a narrow gap in r²SCAN of a compound of Sb, Te, Hg or Tl can be too wide as well as too narrow."]}, "run_times": {"this_property": ["Our DFT code, r²SCAN single point (12 atoms, 32 k-points): 9 s on 4 vCPUs (AMD EPYC).", "Our DFT code, HSE06 single point with band energies (12 atoms, 64 k-points, bands at 8 k-points): 5.0 min on 16 vCPUs (AMD EPYC).", "Our DFT code, r²SCAN single point with band energies (12 atoms, 72 k-points, bands at 4 k-points): 14 s on 4 vCPUs (AMD EPYC).", "Our DFT code, r²SCAN DFPT Γ-point phonons, permittivity and Born charges with their ground state (12 atoms, 96 k-points, 288-point k-mesh for the density and further k-points of its own for the field's response): 4.4 min on 16 vCPUs (AMD EPYC).", "pydefect, finite-size charge corrections, 12 runs: 2 to 3 s each on 4 vCPUs, summing to 28 s.", "Its runs, timed or not, include those on the perfect crystal, and any on an element, but not those behind its hull of competing phases."]}}